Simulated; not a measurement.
{"formula": "NdPO4", "space_group": "P2_1/c", "property": "vacancy", "of": {"defect": "P vacancy", "charge": 0}, "method": {"name": "r²SCAN supercell, relaxed in a fixed cell", "program": "our DFT code", "known_error": "In 25 pure metals the vacancy's energy was 0.3 eV from the measured one on average and up to 1.1 eV off, and five vacancies other than O's in compounds with a gap were 0.2 to 1.1 eV too low; no alloy or metallic compound was checked, and of magnetic compounds only two oxides, whose O vacancies were 0.3 and 0.9 eV too high."}, "notes": ["It is in a supercell of 96 atoms that repeats every 10.7 Å.", "The 4f electrons of Nd are held in the core, so a vacancy's electrons or holes can't change their number here. If they do in the real crystal, the vacancy takes less energy.", "In the compound the chemical potential of P is at most its element's, and wherever it is lower, the vacancy costs less by as much.", "Only the neutral defect was calculated, though in a crystal with a gap a charged one may cost less.", "The remaining notes are on the crystal's structure and ground state.", "Nd is calculated as trivalent, with its 4f electrons held in the core, so their moment and levels are left out. Its PAW file is pslibrary's, regenerated with an added f projector that was set by agreement with VASP.", "The gap in r²SCAN is usually too narrow, but the 4f levels that are left out, above all Pr's and Tb's, can really lie inside a wide gap, and make the real one narrower still."], "caution": "The crystal's structure or ground state is in some doubt; see the notes after the results.", "structure": {"cell": {"a": 6.413, "b": 6.984, "c": 8.152, "beta": 126.19}, "sites": [["Nd", "4e", 0.183, 0.1575, 0.2822], ["P", "4e", 0.3097, 0.6622, 0.1969], ["O", "4e", 0.1179, 0.6674, 0.6185], ["O", "4e", 0.1913, 0.5051, 0.2506], ["O", "4e", 0.3359, 0.6044, 0.0275], ["O", "4e", 0.4132, 0.2122, 0.1248]], "relaxed_in": "r²SCAN", "starting_structure": "a measured one from the Crystallography Open Database"}, "values": {"formation_energy_with_its_atom_put_in_its_element_eV": 12.84, "the_same_with_no_atom_moved_eV": 16.72, "element_as": "black P (space group Cmce; measured enthalpies usually start from red P or else from white P, which lies higher)", "change_of_net_moment_without_4f_moments_muB": 1.0}, "ground_state": {"method": "r²SCAN", "program": "our DFT code", "energy_above_hull_meV_per_atom": 0, "magnetic_order_without_4f_moments": "none"}, "notes_on_the_results": {"notes": ["Relaxing moves the nearest atoms: 4 O by between 0.61 Å inwards and 0.31 Å outwards. That counts only the distance from the site, and the whole move is up to 1.28 Å. The distances that shorten by 0.4 Å or more, to under 3.6 Å, are 1 Nd–O from 2.78 to 2.32 Å, 1 O–O from 2.41 to 1.34 Å, 1 O–O from 2.55 to 1.34 Å, 1 Nd–O from 4.47 to 3.40 Å, 1 Nd–O from 4.32 to 3.47 Å, 1 O–P from 4.00 to 3.26 Å and 3 more, which may include new bonds.", "The crystal's gap in r²SCAN is 6.34 eV, and the vacancy leaves 4.0 electrons in it, about 0.4 eV above the valence band, and 2.0 electrons in it, about 1.0 eV above the valence band, and 1.0 empty states in it, about 2.0 eV above the valence band, and 2.0 empty states in it, about 5.5 eV above the valence band. Further filled levels lie up to about 0.1 eV above the valence band.", "One Nd lies 6.9 Å away, about as far as the supercell reaches, yet its bond to one O, which is 5.6 Å from the defect, goes from 2.54 to 2.64 Å. So the distortion may be that of the defect and its copies together, and a lone one's may differ. A learned potential (PET-OMat) gave DFT its first guess. It also pushed the atoms around this vacancy to look for other minima, and the lowest that it reached in that way led DFT to the form that counts. Such a search can miss a still lower one. Ten further starting structures for DFT had a new bond or two between the vacancy's anions, or one anion moved into the empty site. Those gave no clearly lower form. Also relaxed: the same site from a starting structure with an anion in the empty site, 0.21 eV higher (its largest move is O's 1.53 Å, its shortest new contact is O–O at 1.33 Å and its highest filled level lies about 1.0 eV above the valence band); the same site from a starting structure with an anion in the empty site, 0.35 eV higher (its largest move is O's 1.40 Å, its shortest new contact is O–O at 1.38 Å and its highest filled level lies about 1.2 eV above the valence band); the same site from a starting structure with bonded anions, 0.46 eV higher (its largest move is O's 1.16 Å, its shortest new contact is O–O at 1.33 Å and its highest filled level lies about 1.6 eV above the valence band); the same site from a starting structure with an anion in the empty site, 0.55 eV higher; the same site from a starting structure with an anion in the empty site, 0.74 eV higher; the same site from the undistorted crystal, 0.89 eV higher; the same site from a starting structure with bonded anions, 1.13 eV higher.", "The remaining notes are on the crystal's structure and ground state.", "Only estimates put some other structures of this formula higher, so one may still be lower. They rest partly on a stored DFT result in VASP's r²SCAN+D3, shifted by a fit to the scale of our DFT code's r²SCAN, and partly on a structure that a learned potential relaxed, and DFT didn't."]}, "run_times": {"this_property": ["The learned potential PET-OMat, relaxations of a supercell with a vacancy (95 atoms, 1 defect position): 3.8 min on 16 vCPUs (AMD EPYC).", "Our DFT code, r²SCAN relaxation in a fixed cell, 25 runs (9 k-points): from 65 s (96 atoms, 5 steps) to 6.3 min (95 atoms, spin-polarised, 13 steps) on 16 vCPUs (Intel Xeon), summing to 65 min.", "Our DFT code, r²SCAN single point, 26 runs (95 atoms, spin-polarised): from 33 s to 2.8 min (both of those: 9 k-points) on 16 vCPUs, summing to 37 min.", "Our DFT code, r²SCAN single point, 2 runs (24 atoms): 17 s (36 k-points) and 22 s (64 k-points) on 4 vCPUs (Intel Xeon).", "Together these used 28 vCPU-hours.", "Its runs, timed or not, include those on the perfect crystal, but not any shared ones behind its element's energy."]}}